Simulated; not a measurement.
{"formula": "InTe", "space_group": "Fm-3m", "property": "relaxed structure and ground state", "method": {"name": "PBE+D3", "program": "dft", "in_general": "The crystal is relaxed with density functional theory in a plane-wave PAW code, using PBE+D3, with spin. That is PBE, a GGA functional, with the D3(BJ) correction for dispersion forces. DFT starts from a learned potential's guess (PET-MAD or PET-OMat) where that lies near the starting structure, and from the starting structure too where the guess goes far. A few collinear magnetic orders are tried wherever a moment survives, and the relaxation keeps the starting symmetry unless such an order lowers it. All this is at 0 K, for perfectly ordered crystals, without zero-point energy, spin–orbit coupling or a Hubbard U."}, "structure": {"cell": {"a": 6.186}, "sites": [["In", "4a", 0, 0, 0], ["Te", "4b", 0.5, 0.5, 0.5]], "relaxed_in": "PBE+D3", "starting_structure": "a measured one from the Crystallography Open Database", "before_relaxation": {"space_group": "Fm-3m", "cell": {"a": 6.16}, "sites": [["In", "4a", 0, 0, 0], ["Te", "4b", 0.5, 0.5, 0.5]]}}, "values": {"volume_Å3_per_atom": 29.59, "density_g_per_cm3": 6.8, "formation_energy_eV_per_atom": -0.292, "band_gap_eV": 0.0, "magnetic_order": "none"}, "measured": ["Measured at an unlisted temperature: a = 6.160 Å (Science 147, 1569, 1965; COD 1539306). That crystal was made under high pressure. The relaxed volume is 1.3% larger."], "notes_on_the_results": {"notes": ["Relaxed InTe: space group Fm-3m, 2 atoms in the primitive cell, 29.59 Å³ per atom, 6.80 g/cm³", "Neighbours: In has 6 Te at 3.09 Å [InTe₆ octahedron]. Te has 6 In at 3.09 Å.", "Formation energy: −0.292 eV per atom, from fcc In (space group Fm-3m, not its usual form) and trigonal Te (space group P3_121).", "Magnetism: no moments survive from a start with parallel spins. The first, coarse run had moments, which died in the relaxation.", "Band gap (PBE+D3): none, so it is a metal. The density of states at the Fermi level, averaged over about 0.1 eV, is 0.45 per eV per atom."]}, "run_times": {"this_calculation": ["PBE+D3 single point, 3 runs (2 atoms): from 3 s (5×5×5 k-mesh, spin-polarised) to 4 s (1,024 k-points, spin-polarised, light settings) on 4 vCPUs (AMD EPYC), summing to 10 s.", "PBE+D3 relaxation, 3 runs (2 atoms, 4 steps): from 6 s (15×15×15 k-mesh) to 8 s (12×12×12 k-mesh, spin-polarised) on 4 vCPUs (AMD EPYC), summing to 22 s.", "PBE+D3 single point with band energies (2 atoms, 9×9×9 k-mesh, bands at 132 k-points): 5 s on 4 vCPUs (AMD EPYC).", "s-dftd3, D3 dispersion energies at several volumes (2 atoms): 1 s on 4 vCPUs (AMD EPYC).", "Together these used 2.5 vCPU-minutes."]}}